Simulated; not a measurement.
{"formula": "MgPdSn", "space_group": "F-43m", "property": "relaxed structure and formation energy", "method": {"name": "r²SCAN", "program": "dft", "known_error": "On alloys and other crystals with few anions or none in our tests, it missed measured formation enthalpies by 0.05 eV per atom and volumes by 1.5% on average. Its competing phases and elements may have used one too. Put on one zero, their energies agreed within 0.13 meV per atom in nine of ten, but about one magnetic run in fifty ended in another state."}, "notes": ["A learned potential took the relaxation's first steps, and DFT finished it. No distortion of lower symmetry was looked for, except any that an order of spins or orbitals brings, so the crystal may be unstable against one.", "The values with spin–orbit coupling rest on a further run, with no atom moved. All the others leave it out.", "The hull is built from a list of measured and predicted phases of these elements, in the same method. Most of those were relaxed by a learned potential and then loosely by DFT, which in a few left the potential's cell as it was.", "In our tests the cohesive energies of 22 transition metals missed by 0.4 eV per atom on average, and a compound carries its elements' errors in proportion.", "The states at the Fermi level are averaged over about 0.1 eV.", "r²SCAN puts grey tin, the reference for Sn, about 0.1 eV per atom too far below white tin, the metal (against the real difference in Mehl et al., arXiv:2010.07168). So a metal's formation energy can be about 0.1 eV too high for each Sn atom, as our fit to measured intermetallics also finds, with a wide scatter. That changes its energy above the hull only where elemental Sn is a competing phase."], "values": {"formation_energy_eV_per_atom": -0.55, "energy_above_hull_meV_per_atom": 0, "cohesive_energy_eV_per_atom": 3.57, "band_gap_eV": 0.0, "states_at_fermi_level_per_eV_per_atom": 0.42, "unenhanced_sommerfeld_coefficient_mJ_per_K2_per_mol_of_atoms": 0.98, "density_g_per_cm3": 6.63, "volume_Å3_per_atom": 20.84, "magnetic_order": "none", "formation_energy_with_spin_orbit_eV_per_atom": -0.546, "band_gap_with_spin_orbit_eV": 0.0, "states_at_fermi_level_with_spin_orbit_per_eV_per_atom": 0.42, "dimensions_of_bonding": 3, "is_polar": false, "nearest_neighbours_Å": {"Mg–Pd": 2.73, "Pd–Sn": 2.73}, "neighbours": {"Mg": "4 Pd at 2.73 Å and 6 Sn at 3.15 Å", "Pd": "4 Sn at 2.73 Å and 4 Mg at 2.73 Å", "Sn": "4 Pd at 2.73 Å and 6 Mg at 3.15 Å"}, "lowest_mixture_of_other_formulas": [{"formula": "Mg4Pd5Sn4", "space_group": "R3m", "share_of_atoms": 0.65, "formation_energy_eV_per_atom": -0.597, "structure_is_by_analogy": true}, {"formula": "Mg4Pd5Sn6", "space_group": "R3m", "share_of_atoms": 0.25, "formation_energy_eV_per_atom": -0.518, "structure_is_by_analogy": true}, {"formula": "Mg2Sn", "space_group": "Fm-3m", "share_of_atoms": 0.1, "formation_energy_eV_per_atom": -0.26, "structure_is_from": "the Materials Project"}], "energy_above_that_mixture_meV_per_atom": -6}, "structure": {"cell": {"a": 6.3}, "sites": [["Mg", "4a", 0, 0, 0], ["Pd", "4c", 0.25, 0.25, 0.25], ["Sn", "4b", 0.5, 0.5, 0.5]], "relaxed_in": "r²SCAN", "before_relaxation": {"source": "a calculated one, made by putting other elements into a structure from the Materials Project or the Crystallography Open Database and relaxing it with the learned potential PET-OMat", "space_group": "F-43m", "cell": {"a": 6.361}, "sites": [["Mg", "4a", 0, 0, 0], ["Pd", "4c", 0.25, 0.25, 0.25], ["Sn", "4b", 0.5, 0.5, 0.5]]}}, "notes_on_the_results": {"notes": ["The formation energy is relative to hcp Mg, fcc Pd (ferromagnetic in r²SCAN, unlike the real metal; the moments lower it by about 10 meV per atom) and grey Sn.", "Another structure of this formula, one built by analogy with a form of CaPdSn, in space group Pnma, lies 31 meV per atom above the crystal.", "The relaxed crystal is itself among the listed phases, one from OQMD.", "No lower state came from starting with parallel or opposed spins."]}, "run_times": {"relaxation_and_ground_state": ["The learned potential PET-MAD, first guess at the structure, which DFT may not use (3 atoms): 11 s on 4 vCPUs (AMD EPYC).", "r²SCAN single point, 7 runs: from 6 s (3 atoms, 5×5×5 k-mesh, spin-polarised) to 14 s (6 atoms, 256 k-points, spin-polarised, light settings) on 4 vCPUs (AMD EPYC), summing to 62 s.", "r²SCAN relaxation, 2 runs (3 atoms, 4 steps): 9 s (9×9×9 k-mesh) and 17 s (15×15×15 k-mesh) on 4 vCPUs (AMD EPYC).", "r²SCAN single point with band energies (3 atoms, 9×9×9 k-mesh, bands at 132 k-points): 10 s on 4 vCPUs (AMD EPYC).", "r²SCAN single point with density of states (3 atoms, 13×13×13 k-mesh): 10 s on 4 vCPUs (AMD EPYC).", "r²SCAN+SOC single point with density of states (3 atoms, 13×13×13 k-mesh): 14 s on 16 vCPUs (AMD EPYC).", "Together these used 12 vCPU-minutes."]}}